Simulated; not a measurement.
{"formula": "KAgO", "space_group": "I4/mmm", "property": "effective masses", "method": {"name": "r²SCAN without spin–orbit coupling or phonons, as the bare bands' conductivity masses, averaged over each edge's carriers at 300 K", "program": "The DFT code and BoltzTraP2 26.3.1", "known_error": "We have no test on bands as narrow as its holes', whose masses depend strongly on the functional, and whose real carriers often hop as small polarons, while in our tests the electrons' masses of 12 semiconductors were 8% off HSE06's."}, "notes": ["A carrier's mass is the harmonic mean over directions.", "The distance to the next band is the least at one k-point, among the states within 0.1 eV of the edge.", "Coordinates of k are in the reciprocal axes of the conventional cell.", "The remaining notes are on the crystal's structure and ground state.", "r²SCAN puts Cu's and Ag's filled d levels too high, so such a compound's gap is typically 0.8 to 1.5 eV too narrow, and can close."], "caution": "Some of these results are doubtful; see the notes after them.", "values": {"electron_mass_mₑ": 0.7, "electron_masses_by_direction_mₑ": {"in the ab plane": 0.49, "along c": 5.2}, "electron_density_of_states_mass_mₑ": 0.96, "effective_density_of_conduction_states_at_300_K_per_cm3": 2.4e+19, "conduction_bottom_at": "Γ", "distance_to_the_next_conduction_band_eV": 0.84, "hole_mass_mₑ": 4.5, "hole_masses_by_direction_mₑ": {"in the ab plane": 14, "along c": 1.9}, "hole_density_of_states_mass_mₑ": 5.2, "effective_density_of_valence_states_at_300_K_per_cm3": 3e+20, "valence_top_at": "zone-boundary point k = (1, 0, 0)", "distance_to_the_next_valence_band_eV": 0.13}, "structure": {"cell": {"a": 9.837, "c": 5.447}, "sites": [["K", "8i", 0.3213, 0, 0], ["Ag", "8h", 0.3513, 0.3513, 0], ["O", "8j", 0.2049, 0.5, 0]], "relaxed_in": "r²SCAN", "starting_structure": "a measured one from the Crystallography Open Database"}, "ground_state": {"method": "r²SCAN", "program": "dft", "energy_above_hull_meV_per_atom": 0, "magnetic_order": "none"}, "notes_on_the_results": {"notes": ["HSE06 puts the valence top at Γ, so the holes' masses may differ from these."]}, "run_times": {"this_property": ["r²SCAN single point with band energies, 2 runs (12 atoms, 45 k-points): 13 s (bands at 30 k-points) and 14 s (bands at 29 k-points) on 4 vCPUs (AMD EPYC).", "r²SCAN single point with band energies, 4 runs (12 atoms, 45 k-points): from 8 s (bands at 130 k-points) to 17 s (bands at 320 k-points) on 16 vCPUs (AMD EPYC), summing to 52 s.", "BoltzTraP2, band interpolation and Boltzmann transport (12 atoms, 4 bands, 312 irreducible k-points): 9 s on 4 vCPUs (AMD EPYC).", "Together these used 16 vCPU-minutes."]}}